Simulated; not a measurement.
{"formula": "LiPb2BiSe4", "space_group": "P2/m", "property": "refractive index and optical absorption", "method": {"name": "r²SCAN with spin–orbit coupling, by independent particles, without excitons, local fields or phonons", "program": "dft"}, "notes": ["Optical spectrum by independent particles, in the DFT code with r²SCAN and spin–orbit coupling, on the structure that r²SCAN+rVV10 relaxed, without excitons, local fields or phonons. Each transition is smeared by 0.1 eV, which limits how well an onset is placed.", "The remaining notes are on the crystal's structure and ground state.", "Without spin–orbit coupling, the gap in r²SCAN+rVV10 of a compound of Pb, Bi or Po can be far wider than the real one, as it is in PbTe and Bi₂Te₃.", "With spin–orbit coupling a gap in r²SCAN+rVV10 is usually too narrow, so it needn't be nearer the real one than the gap without."], "caution": "Some of these results are doubtful; see the notes after them.", "structure": {"cell": {"a": 7.24, "b": 4.232, "c": 7.29, "beta": 108.73}, "sites": [["Li", "1a", 0, 0, 0], ["Pb", "1f", 0, 0.5, 0.5], ["Pb", "1g", 0.5, 0, 0.5], ["Bi", "1e", 0.5, 0.5, 0], ["Se", "2m", 0.2457, 0, 0.7699], ["Se", "2n", 0.2402, 0.5, 0.2331]], "relaxed_in": "r²SCAN+rVV10", "starting_structure": "a calculated one from the Alexandria database"}, "values": {"refractive_index_at_589_nm": null, "onset_of_direct_absorption_at_1_per_μm_eV": null}, "ground_state": {"method": "r²SCAN+rVV10", "program": "dft", "energy_above_hull_meV_per_atom": 29, "magnetic_order": "none"}, "notes_on_the_results": {"notes": ["Since the spectrum couldn't be moved to HSE06's gap, none of the figures in these notes is given as a value.", "The coupling has inverted r²SCAN's bands, as their symmetry shows, so the gap has closed and opened again. A shift would move such a gap the wrong way. So the spectrum isn't moved to HSE06's gap. r²SCAN's least direct gap is 0.52 eV with the coupling and 0.28 without, and its band gap 0.04 and 0.28.", "Averaged over polarisations, absorption reaches 1 per μm (10⁴ cm⁻¹) at 0.52 eV, which is 0.48 eV above the band gap of 0.04 eV, and 10 per μm at 0.57 eV. At 589 nm (2.10 eV) it is 62 per μm.", "All polarisations reach 1 per μm together, at 0.52 eV.", "Up to 8 eV, the mean ε₂, smoothed by 0.1 eV, has peaks of 15 at 0.6 eV and 25 at 2.1 eV.", "With the ions held, the mean permittivity is 27.70 in the static limit, for a long-wave index of 5.26 and a birefringence of 0.605. At 589 nm the mean refractive index is 4.30 (3.53 at 28° from c, 4.60 at 47° from a and 4.72 along b), with a birefringence of 1.184. That photon's energy lies above the direct gap, so the index there is the real part of a complex one, and can change fast with the wavelength. The mean index doesn't rise from 656 nm to 486, where it is 4.68 and 3.27, so it has no Abbe number.", "Sunlight (AM1.5G) offers 69.0 mA/cm² above the band gap of 0.04 eV, of which a film 500 nm thick on a mirror, with no reflection at its front, absorbs 66.2 by direct transitions. With only the radiative loss of a perfect absorber with that gap, the film's efficiency would be 0.1%.", "Without the coupling, by the same functional and shift, absorption would reach 1 per μm at 0.69 eV, which is 0.41 eV above its band gap of 0.28 eV; the spread between polarisations would be 0.16 eV; at 589 nm the absorption would be 56 per μm and the index 5.05; the film's efficiency would be 3.4%."], "on_the_method": {"known_error": "Our tests don't cover a spectrum that fails its checks."}}, "run_times": {"this_property": ["r²SCAN single point, 2 runs (8 atoms): 8 s (48 k-points) and 21 s (200 k-points) on 4 vCPUs (Intel Xeon).", "r²SCAN single point with band energies (8 atoms, 120 k-points, bands at 184 k-points): 10 s on 16 vCPUs (Intel Xeon).", "r²SCAN single point with band energies, 2 runs (8 atoms, 120 k-points): 18 s (bands at 10 k-points) and 33 s (bands at 49 k-points) on 4 vCPUs (Intel Xeon).", "HSE06 single point with band energies, 3 runs (8 atoms, 80 k-points, bands at 5 k-points): 20 to 35 s each on 16 vCPUs, summing to 84 s.", "r²SCAN+SOC single point with band energies (8 atoms, 80 k-points, with a search for the band edges over many further k-points): 22 s on 16 vCPUs (Intel Xeon).", "r²SCAN+SOC ground state and band symmetries (8 atoms, 96 k-points): 80 s on 16 vCPUs (Intel Xeon).", "r²SCAN+SOC single point with independent-particle optics (8 atoms, 252 k-points, 2,016-point k-mesh for the optics, 188 bands): 12 min on 16 vCPUs (Intel Xeon).", "r²SCAN single point with independent-particle optics (8 atoms, 252 k-points, 2,016-point k-mesh for the optics, 94 bands): 97 s on 16 vCPUs (Intel Xeon).", "r²SCAN single point with independent-particle optics (8 atoms, 144 k-points, 72-point k-mesh for the optics, 94 bands, k·p interpolation between the k-points): 61 s on 4 vCPUs (Intel Xeon).", "Together these used 4.7 vCPU-hours."]}}